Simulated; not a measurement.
{"formula": "Hf2Ta2C3", "space_group": "C2/m", "property": "surface energy and work function", "of": {"face": "(2 0 1)", "termination": "Hf, with C at 0.38 Å beneath it as cut"}, "method": {"name": "r²SCAN on a slab", "program": "dft", "known_error": "In our r²SCAN tests, work functions were 0.2 eV too low on average and up to 0.7 (37 faces of 16 crystals), and five elements' mean surface energies within 21% of measurement; compounds' are untested."}, "notes": ["The surface stress is rough: in our test on one face of a metal, it went from 0.8 to 1.9 N/m with the mesh and the thickness.", "The slab is bare and stoichiometric. A learned potential (PET-OMat) chose its cut and starting positions, from which r²SCAN relaxed it. A reconstruction may have been missed, and no other thickness was tried.", "The values leave out spin–orbit coupling."], "structure": {"cell": {"a": 10.53, "b": 3.179, "c": 5.574, "beta": 98.57}, "sites": [["Hf", "4i", 0.1294, 0, 0.3758], ["Ta", "4i", 0.3728, 0, 0.1031], ["C", "2a", 0, 0, 0], ["C", "4i", 0.251, 0, 0.7554]], "relaxed_in": "r²SCAN", "starting_structure": "a calculated one from the Alexandria database", "slab": {"atoms": 28, "thickness_A": 14.1, "surface_cell": {"a": 3.18, "b": 8.37, "gamma": 100.9}}}, "values": {"surface_energy_J_per_m2": 2.59, "work_function_eV": 3.28, "tensile_surface_stress_averaged_over_directions_N_per_m": 3.4, "outer_atoms_move_out_from_slab_middle_A": {"Hf": -0.1}}, "ground_state": {"method": "r²SCAN", "program": "dft", "energy_above_hull_meV_per_atom": 63, "magnetic_order": "none"}, "notes_on_the_results": {"notes": ["The cut breaks 30.6 Hf–Ta (3.10 to 3.30 Å), 7.7 Hf–C (2.32 Å), 7.7 Ta–C (2.16 Å), 7.7 Ta–Ta (3.11 Å) and 3.8 Hf–Hf (3.23 Å) bonds per nm², for the two new faces together.", "The remaining notes are on the crystal's structure and ground state.", "Another structure of this formula, one from Alexandria in space group C2/m too but with its atoms arranged differently, lies 24 meV per atom below the crystal."]}, "run_times": {"this_property": ["The learned potential PET-OMat, first guess at the structure, which DFT may not use (7 atoms): 8 s on 4 vCPUs (Intel Xeon).", "The learned potential PET-OMat, screening and relaxations of candidate slabs, 3 runs (at most 112 atoms): from 28 s (1 face) to 3.0 min (16 faces) on 16 vCPUs, summing to 4.0 min.", "r²SCAN relaxation in a fixed cell, 4 runs (cell with vacuum): from 26 s (21 atoms, 84 k-points, 5 steps) to 3.0 min (42 atoms, 42 k-points, 5 steps) on 16 vCPUs, summing to 4.8 min.", "r²SCAN single point, 8 runs: from 28 s (21 atoms, 170 k-points, cell with vacuum) to 3.2 min (42 atoms, 90 k-points, cell with vacuum) on 16 vCPUs, summing to 8.6 min.", "Together these used 4.7 vCPU-hours.", "These runs were for 4 cuts of its faces together."]}}